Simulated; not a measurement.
{"formula": "TbCl2F", "space_group": "C2/c", "property": "quasiparticle band gap", "method": {"name": "G₀W₀ from r²SCAN, without phonons or spin–orbit coupling", "program": "our DFT code", "known_error": "In our tests on five crystals with 4f electrons in the core, to which it gave 4 to 7 eV, G₀W₀ from r²SCAN lay 0.4 to 2.2 eV above the measured gap, mostly an edge of absorption, which real 4f levels can lower."}, "notes": ["The 4f electrons of Tb are held in the core, so this is the gap between the other bands, and any 4f level inside it is missed. There is no harder PAW file with that core, so every run has the usual one for Tb.", "Excitons absorb light below this gap: in our calculations on halides by 0.1 eV in a network with a narrow gap, as in PbI₂, and by 0.5 to 2.3 eV where the gap is wide or the complexes are separate, as in NaCl, LiF and Cs₂TiBr₆.", "Our DFT code gives the quasiparticle levels, and our own scripts extrapolate them in plane waves and k-points and interpolate them onto a denser mesh of k-points.", "Coordinates of k are in the reciprocal axes of the conventional cell.", "The remaining notes are on the crystal's structure and ground state.", "Tb is calculated as trivalent, with its 4f electrons held in the core, so their moment and levels are left out. Its PAW file is pslibrary's, regenerated with an added f projector that was set by agreement with VASP."], "caution": "Some of these results are doubtful; see the notes after them.", "structure": {"cell": {"a": 8.884, "b": 5.808, "c": 6.827, "beta": 109.79}, "sites": [["Tb", "4e", 0, 0.2316, 0.25], ["Cl", "8f", 0.1896, 0.4732, 0.6059], ["F", "4a", 0, 0, 0]], "relaxed_in": "r²SCAN", "starting_structure": "a calculated one from the Materials Project"}, "values": {"band_gap_eV": 8.07, "gap_type": "indirect, but nearly direct", "valence_top_at": "zone-boundary point k = (1, 0, 0)", "conduction_bottom_at": "near k = (0.37, 0, 0.11)", "least_direct_gap_eV": 8.1, "least_direct_gap_at": "zone-boundary point k = (1, 0, 0)", "numerical_error_eV": 0.07, "quasiparticle_weight_at_valence_top": 0.8, "quasiparticle_weight_at_conduction_bottom": 0.84, "gap_between_the_same_states_in_r²SCAN_eV": 5.41, "gap_between_the_same_states_with_bare_exchange_eV": 14.4}, "ground_state": {"method": "r²SCAN", "program": "our DFT code", "energy_above_hull_meV_per_atom": 2, "band_gap_eV": 5.4, "magnetic_order_without_4f_moments": "none"}, "notes_on_the_results": {"notes": ["Other k-points, in another valley or along a flat band, lie so near an edge in energy that whether the gap is direct is too close to tell. Taken at face value, the valence band is about as high at a point near k = (0.67, 0, −0.02) as at the zone-boundary point k = (1, 0, 0), and the conduction band is 0.03 eV higher at the zone-boundary point k = (1, 0, 0) than at a point near k = (0.37, 0, 0.11).", "In r²SCAN the valence-band top is at a point near k = (0.67, 0, −0.02), where G₀W₀'s band is too near its own top to tell which is higher.", "On 45 k-points, with the screening and the empty bands cut off at 100 eV, G₀W₀'s gap is an unconverged 7.76 eV. Extrapolating the mesh, from 24 and 45 points, changes that by +0.02 eV. Extrapolating the basis, by runs with harder PAW files and cutoffs of up to 260 eV on a coarser mesh, and by a remainder that is fitted to higher cutoffs in small cells, changes it by +0.29 eV. An edge lies between the mesh's points, where the correction is interpolated. The numerical error is about ±0.07 eV, mostly from the basis.", "Leaving out phonons usually makes so wide a gap wider than the real one, but G₀W₀ itself can fall short here, and the two errors then partly cancel: against measured gaps with the phonons' narrowing removed, G₀W₀ from r²SCAN was 0.3 eV too narrow in MgO and 0.9 in LiF.", "The remaining notes are on the crystal's structure and ground state.", "Tb's filled 4f level can really lie above the anions' bands, and narrow the gap greatly. Tb₂O₃'s measured optical gap is 3.8 eV (quoted by Gillen et al., arXiv:1208.0503), while in our test HSE06 gave 5.1 with Tb's 4f shell frozen."]}, "run_times": {"this_property": ["Our DFT code, G₀W₀@r²SCAN quasiparticle energies with their ground state, 4 runs (8 atoms): from 12 s (4 k-points, 408 bands, 100 eV screening cutoff) to 22 s (24 k-points, 408 bands, 100 eV screening cutoff) on 4 vCPUs (Intel Xeon), summing to 64 s.", "Our DFT code, G₀W₀@r²SCAN quasiparticle energies with their ground state, 2 runs (8 atoms): 14 s (45 k-points, 408 bands, 100 eV screening cutoff) and 15 s (4 k-points, 1,610 bands, 260 eV screening cutoff) on 16 vCPUs (AMD EPYC).", "Our DFT code, r²SCAN single point with band energies (8 atoms, 72 k-points, bands at 20 k-points): 7 s on 4 vCPUs (Intel Xeon).", "Together these used 12 vCPU-minutes."]}}